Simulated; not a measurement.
{"formula": "Ti2RhAu", "space_group": "P4/mmm", "property": "plasma frequency and Fermi velocity", "method": {"name": "r²SCAN", "program": "The DFT code and BoltzTraP2 26.3.1", "known_error": "In our tests on 28 metals, its plasma frequencies missed the measured ones by 13% in the median and were mostly too high, most of all in the magnets Fe and FeSn, at 1.7 and 2.6 times the measured."}, "notes": ["BoltzTraP2 interpolated the bands from 2601 irreducible k-points. The sums over the Fermi surface are at 300 K, without spin–orbit coupling. The plasma frequency is Drude's, unscreened. All electrons are taken to have one mean free path λ, which isn't calculated. Correlations that make electrons heavier are left out.", "These are the figures of the magnetic order that is given, and can change much with that order.", "The remaining notes are on the crystal's structure and ground state.", "r²SCAN can give a metal moments that are too large, or that the real one lacks, and can choose the wrong order."], "structure": {"cell": {"a": 4.013, "c": 3.872}, "sites": [["Ti", "2e", 0, 0.5, 0.5], ["Rh", "1a", 0, 0, 0], ["Au", "1c", 0.5, 0.5, 0]], "relaxed_in": "r²SCAN", "starting_structure": "a calculated one from the Alexandria database"}, "values": {"plasma_frequency_eV": 4.77, "rms_fermi_velocity_1e5_m_per_s": 4.46, "resistivity_times_mean_free_path_1e-16_ohm_m2": 10.1, "lowest_plasma_frequency_eV": 4.4, "highest_plasma_frequency_eV": 5.44, "resistivity_times_mean_free_path_along_best_axis_1e-16_ohm_m2": 8.42, "resistivity_times_mean_free_path_along_worst_axis_1e-16_ohm_m2": 11.2}, "ground_state": {"method": "r²SCAN", "program": "dft", "energy_above_hull_meV_per_atom": 68, "magnetic_order": "antiferromagnetic"}, "notes_on_the_results": {"notes": ["The plasma frequency is 4.40 eV in the ab plane and 5.44 along c, with a root mean square of 4.77. On their own k-mesh, these sums have 0.68 states per eV and atom at the Fermi level.", "The resistivity times λ is 11.2 × 10⁻¹⁶ Ω m² in the ab plane and 8.42 along c, with a harmonic mean of 10.1."]}, "run_times": {"this_property": ["r²SCAN single point with band energies, 13 runs (8 atoms, 1,728 k-points, spin-polarised): from 12 s (bands at 72 k-points) to 1.7 min (bands at 320 k-points) on 16 vCPUs, summing to 9.3 min.", "BoltzTraP2, band interpolation and Boltzmann transport, 5 runs (8 atoms, 16 bands): from 6 s (72 irreducible k-points) to 60 s (2,601 irreducible k-points) on 4 vCPUs (AMD EPYC), summing to 1.7 min.", "Together these used 2.6 vCPU-hours."]}}